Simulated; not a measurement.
{"formula": "TeO2", "space_group": "C2/c", "property": "point defect", "of": {"defect": "Sn on Te's site"}, "method": {"name": "DD-RSH-CAM supercell at one k-point, with the atoms held where r²SCAN+rVV10 left them after a search in PBEsol, and corrected for its size", "program": "VASP 6.6.1, with our DFT code for the band gap and the permittivities, and pydefect 0.10.1 for the correction"}, "notes": ["Charges from 0 to −2 were calculated, in a supercell of 48 atoms whose images lie 9.5 Å apart. There, at one mean-value k-point, away from Γ, VASP relaxed eight defect structures with PBEsol, and then, with r²SCAN+rVV10, the best at each charge that the defect held. A relaxation stops, often at its first step in the second functional, once it is predicted to gain under 4 meV more in the first or 8 meV in the second, and that gain is counted. One that runs out of steps may have up to 50 meV left. The size correction (after Kumagai and Oba) uses a static permittivity of 5 to 21 by axis.", "Only the nearest neighbours are listed, so longer bonds may be left out.", "In our tests on nine oxides of Zn, Cd or main-group metals, DD-RSH-CAM's gap was always wider than the measured one, by 0.7 eV on average. So this gap may be too wide, and levels may lie nearer one edge or both than is given.", "The remaining notes are on the crystal's structure and ground state.", "The gap in r²SCAN+rVV10 is typically 20 to 30% too narrow, by our tests."], "caution": "Some of these results are doubtful; see the notes after them.", "values": {"host_band_gap_eV": 4.68, "stable_charges": [0, -1, -2], "further_charges_may_be_stable": true, "transition_levels": [{"charges": "0/-1", "above_valence_band_eV": 2.47, "below_conduction_band_eV": 2.22}, {"charges": "-1/-2", "above_valence_band_eV": 3.17, "below_conduction_band_eV": 1.52}]}, "structure": {"cell": {"a": 7.236, "b": 4.925, "c": 5.256, "beta": 101}, "sites": [["Te", "4e", 0, 0.1785, 0.25], ["O", "8f", 0.1559, 0.0791, 0.6155]], "relaxed_in": "r²SCAN+rVV10", "starting_structure": "a calculated one from the Alexandria database"}, "ground_state": {"method": "r²SCAN+rVV10", "program": "our DFT code", "energy_above_hull_meV_per_atom": 11, "magnetic_order": "none"}, "notes_on_the_results": {"notes": ["VASP then ran DD-RSH-CAM on three of the defect's structures and on the perfect cell, with the atoms held. Those are the states that were stable in r²SCAN or might become so, and the hybrid hasn't tested any other charge. The valence-band top is the perfect cell's highest level, moved by r²SCAN's step from its k-point to the true top, and the gap of 4.7 eV is DD-RSH-CAM's by our DFT code. These values leave out spin–orbit coupling, which narrows the ground state's gap by 0.05 eV. DD-RSH-CAM's share of exact exchange falls from 100% at short range to 22% at long range, which is the inverse of the crystal's electronic permittivity, and is half way between at 0.4 Å.", "As the Fermi level rises through the gap, the defect's charge goes from 0 to −1, then −2. (0/−1) lies 2.47 eV above the valence-band top and 2.22 eV below the conduction-band bottom. (−1/−2) lies 3.17 eV above the valence-band top and 1.52 eV below the conduction-band bottom. No positive state was found to be stable in the gap.", "Counting from the valence-band top, the study from r²SCAN+rVV10's energies, in HSE06's gap of 3.8 eV, has (0/−1) at 1.81 eV; (−1/−2) at 2.35 eV. That puts (0/−1) 1.96 eV and (−1/−2) 1.42 eV below HSE06's conduction-band bottom.", "At a charge of −2, it has 4 O at 2.18 to 2.29 Å, where Te had 4 O at 1.92 to 2.09 Å, and lies 0.3 Å off the site. At a charge of −1, with one unpaired electron and 52% of the atoms' spin on one Sn, it has 4 O at 2.06 to 2.15 Å, where Te had 4 O at 1.92 to 2.09 Å. At a charge of 0, it has 6 O at 2.05 to 2.41 Å, where Te had 4 O at 1.92 to 2.09 Å.", "At a charge of −1, DD-RSH-CAM leaves a force of 0.9 eV/Å, net of any in the perfect cell, on an atom, so that state might gain up to some tenths of an eV by relaxing.", "No run was made at a positive charge, since the search stops where PBEsol shows no level of the defect's own for more holes, so such a state isn't ruled out.", "The remaining notes are on the crystal's structure and ground state.", "The crystal lies 11 meV per atom above another structure of this formula, a measured one (COD 1530871) in space group P4_32_12, whose strongest bonds, judged by their lengths, form a three-dimensional network."], "on_the_method": {"known_error": "This sort of defect wasn't checked systematically, but donors' levels deeper than 0.1 eV were 0.4 eV from measured ones on average, and anion vacancies' 0.2 eV."}}, "run_times": {"this_property": ["Our DFT code, r²SCAN DFPT permittivity and Born charges with their ground state (6 atoms, 128 k-points, further k-points of its own for the field's response): 8 s on 16 vCPUs (AMD EPYC).", "Our DFT code, RPA@r²SCAN dielectric matrix at one q-point with its ground state (6 atoms, 9 k-points, 825 empty bands, 150 eV screening cutoff): 13 s on 4 vCPUs (AMD EPYC).", "Our DFT code, DD-RSH-CAM single point (6 atoms, 75 k-points): 25 s on 16 vCPUs (AMD EPYC).", "Our DFT code, DD-RSH-CAM's screened stand-in single point with band energies (6 atoms, 75 k-points, bands at 4 k-points): 34 s on 16 vCPUs (AMD EPYC).", "Our DFT code, r²SCAN single point, 2 runs (6 atoms): 4 s (128 k-points) and 5 s (400 k-points) on 4 vCPUs (AMD EPYC).", "Our DFT code, r²SCAN single point with band energies, 3 runs (6 atoms, 128 k-points): from 5 s (bands at 58 k-points) to 10 s (bands at 180 k-points) on 4 vCPUs (AMD EPYC), summing to 20 s.", "Our DFT code, HSE06 single point with band energies (6 atoms, 75 k-points, bands at 4 k-points): 20 s on 16 vCPUs (AMD EPYC).", "Our DFT code, r²SCAN single point with band energies (6 atoms, 192 k-points, bands at 4 k-points): 8 s on 4 vCPUs (AMD EPYC).", "Our DFT code, r²SCAN DFPT Γ-point phonons, permittivity and Born charges with their ground state (6 atoms, 128 k-points, further k-points of its own for the field's response): 16 s on 16 vCPUs (AMD EPYC).", "pydefect, finite-size charge corrections, 9 runs: 2 to 3 s each on 4 vCPUs, summing to 22 s.", "Its runs, timed or not, include those on the perfect crystal, and the semilocal search for the defect's structures."]}}